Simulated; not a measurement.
{"formula": "V2O5", "space_group": "C2/m", "property": "quasiparticle band gap", "method": {"name": "G₀W₀ from r²SCAN with the DFT code's correction for the incomplete basis, without phonons or spin–orbit coupling", "program": "The DFT code, with the basis correction from", "known_error": "In our tests on 28 compounds of Ti, V or Cr, G₀W₀ from r²SCAN with the basis correction and the self-energy's diagonal alone missed 9 measured band gaps by 0.3 eV on average (by 6% in the median) and by 0.9 at worst, and was too wide in 7 and too narrow in 2. It lay from 0.27 eV below to 2.61 eV above the 19 measured optical gaps, which excitons can lower, and differed from them by 32% in the median. Spin–orbit coupling was included in 24 of those tests."}, "notes": ["Excitons absorb light below this gap: by some tens of meV in a covalent semiconductor, by up to several tenths of an eV in an oxide, and by 1 to 4 eV where molecular ions or separate groups, such as NO₂⁻ or VO₄³⁻, hold them.", "Coordinates of k are in the reciprocal axes of the conventional cell."], "caution": "The crystal's structure or ground state is in some doubt; see the notes after the results.", "values": {"band_gap_eV": 2.98, "gap_type": "indirect", "valence_top_at": "zone-boundary point k = (1, 0, −0.5)", "conduction_bottom_at": "zone-boundary point k = (1, 0, 0)", "least_direct_gap_eV": 3.12, "least_direct_gap_at": "zone-boundary point k = (1, 0, −0.5)", "numerical_error_eV": 0.25, "quasiparticle_weight_at_valence_top": 0.71, "quasiparticle_weight_at_conduction_bottom": 0.71, "gap_between_the_same_states_in_r²SCAN_eV": 1.91, "gap_between_the_same_states_with_bare_exchange_eV": null}, "measured": ["Measured on V2O5 (Pmmn): band gap 2.3 eV.", "Measured on V2O5 (Pmmn): band gap 2.34 eV.", "Measured on V2O5 (orthorhombic Pmmn): optical gap 2.08 eV (powder, 300 K, UV-vis diffuse reflectance).", "Measured on V2O5 (Pmmn): smallest direct gap 2.3 eV (powder, diffuse reflectance)."], "structure": {"cell": {"a": 11.509, "b": 3.539, "c": 4.241, "beta": 90.38}, "sites": [["V", "4i", 0.1483, 0, 0.1091], ["O", "2a", 0, 0, 0], ["O", "4i", 0.1467, 0, 0.4811], ["O", "4i", 0.3186, 0, 0.9988]], "relaxed_in": "r²SCAN+rVV10", "starting_structure": "a calculated one from the Materials Project"}, "ground_state": {"method": "r²SCAN+rVV10", "program": "dft", "energy_above_hull_meV_per_atom": 15, "band_gap_eV": 1.91, "magnetic_order": "none"}, "notes_on_the_results": {"notes": ["G₀W₀ starts from r²SCAN without rVV10, whose gap on this structure is 1.91 eV.", "On 72 k-points, with the screening and the empty bands cut off at 100 eV, G₀W₀'s gap is an unconverged 3.25 eV between the final edge states. Extrapolating the mesh, from 48 and 72 points, changes that by −0.03 eV. The DFT code's own correction for the incomplete basis, taken from two further runs on that finer mesh, one without it and one with it and with the program's own choice of bands and screening cutoff, changes it by −0.24 eV. An edge lies between the mesh's points, where the correction is interpolated. The numerical error is about ±0.25 eV, mostly from the basis. The basis's share of that error isn't measured for this crystal, but is taken as 40% of the correction, and at least 0.25 eV.", "An edge lies at a k-point that only the coarser mesh has, so the gap with bare exchange isn't given.", "The compact d levels of V converge very slowly with the basis in GW, so where they form a band edge, the gap rests on the DFT code's correction for that basis, and may be off by a few tenths of an eV. Its accuracy isn't established for V, where the error may be larger.", "As is usual, this G₀W₀ takes only the self-energy's diagonal, and linearises the quasiparticle equation. The weights Z are from the runs without the basis correction.", "The DFT code gives the quasiparticle levels and their correction for the basis, and our own scripts extrapolate them in k-points and interpolate them onto a denser mesh of k-points.", "The remaining notes are on the crystal's structure and ground state.", "The crystal's relaxation began in space group P-1 with 14 atoms in the primitive cell, and ended within 0.03 Å of the higher symmetry of space group C2/m.", "The crystal lies 15 meV per atom above another structure of this formula, one from our own calculations in space group P4/n."]}, "run_times": {"this_property": ["G₀W₀@r²SCAN quasiparticle energies with their ground state, 2 runs (7 atoms, 224 bands, 100 eV screening cutoff): 8 s (48 k-points) and 11 s (72 k-points) on 4 vCPUs (AMD EPYC).", "r²SCAN+rVV10 single point with band energies (7 atoms, 120 k-points, bands at 30 k-points): 4 s on 4 vCPUs (AMD EPYC).", "G₀W₀@r²SCAN quasiparticle energies without the basis correction, with their ground state (7 atoms, 72 k-points, 224 bands, 100 eV screening cutoff): 33 s on 4 vCPUs (Intel Xeon).", "G₀W₀@r²SCAN quasiparticle energies with the basis correction, with their ground state (7 atoms, 72 k-points, 152 bands, 101 eV screening cutoff): 36 s on 4 vCPUs (Intel Xeon).", "Together these used 6.1 vCPU-minutes."]}}